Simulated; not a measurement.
{"formula": "Hf4ZnIn2", "space_group": "Cmmm", "property": "orbital make-up of the electronic states", "method": {"name": "r²SCAN, with Löwdin's projections of the states", "program": "our DFT code", "known_error": "In our tests on 61 crystals, our DFT code and VASP agreed within 0.05 eV on a centre and 1 point on a share nine times in ten, but another choice of orbitals often changes a share by 10 to 60% of itself, and typically moves a centre by 0.1 eV, or by 0.3 for an early metal's d and 0.7 for a metal's p."}, "notes": ["Our DFT code projects the states on free atoms' orbitals, made orthogonal by Löwdin's method, and our own script averages over energy, so counts and shares are approximate.", "A shell's centre is the mean energy of the middle 80% of its filled states, over all its element's atoms, and its marks are the means around their 10% and 90% points. Its count includes its share of the bonds, so a formally empty shell has one too.", "In our tests against measurement (in arXiv:1505.05245 and arXiv:2007.11150), r²SCAN put the d states of Zn and Cd 1.6 to 3.2 eV too high.", "Energies are from the Fermi level, and states are counted down to −17 eV. A shell may have gaps between its marks, so its centre is a mean and needn't be a level. Weight in a distant band can pull a mark far out, and the centre too.", "Densities of states are of both spins, and are converged to about 5%, except beside narrow peaks and in dips. Those at the Fermi level are averaged over about 0.1 eV, so beside a steep edge they take in its tail.", "The rest of the states lies in shells that aren't named, such as most elements' outer s, or in no orbital, as between the atoms. Most metals' empty p shells aren't projected on, so their neighbours' counts and shares take in part of that weight.", "These states are calculated without spin–orbit coupling, which would split Hf 5d and In 5p."], "values": {"filled_shells": {"Hf 5d": {"electrons_per_atom": 3.1, "centre_eV": -1.88, "lower_mark_eV": -4.4, "upper_mark_eV": -0.5}, "Zn 3d": {"electrons_per_atom": 9.9, "centre_eV": -7.51, "lower_mark_eV": -7.7, "upper_mark_eV": -7.3}, "In 5s": {"electrons_per_atom": 1.1, "centre_eV": -5.75, "lower_mark_eV": -8.7, "upper_mark_eV": -2.1}, "In 5p": {"electrons_per_atom": 2.1, "centre_eV": -3.09, "lower_mark_eV": -7.2, "upper_mark_eV": -0.6}}, "states_at_the_fermi_level_per_eV_per_atom": 0.61, "mean_states_per_eV_per_atom_in_ranges_from_the_fermi_level": {"−1.5 to 0 eV": 0.73, "−0.3 to 0 eV": 0.63, "0 to 0.3 eV": 0.75, "0 to 1.5 eV": 0.69}, "shares_at_the_fermi_level_percent": {"Hf 5d": 67, "In 5p": 18, "In 5s": 3, "the rest": 13}, "states_at_the_fermi_level_per_eV_per_atom_of_its_element": {"Hf 5d": 0.7, "Zn 3d": 0.014, "In 5s": 0.057, "In 5p": 0.38}}, "structure": {"cell": {"a": 3.164, "b": 29.895, "c": 3.189}, "sites": [["Hf", "4i", 0, 0.1308, 0], ["Hf", "4j", 0, 0.4399, 0.5], ["Zn", "2a", 0, 0, 0], ["In", "4j", 0, 0.2935, 0.5]], "relaxed_in": "r²SCAN", "starting_structure": "a calculated one from the Alexandria database"}, "ground_state": {"method": "r²SCAN", "program": "our DFT code", "energy_above_hull_meV_per_atom": 69, "magnetic_order": "none"}, "notes_on_the_results": {"notes": ["Within 1.5 eV of the Fermi level the density of states, per eV and atom and averaged over about 0.1 eV, is highest (1.09) at the upper end of that range. Within 1.5 eV of the Fermi level it is lowest (0.35) at −0.55 eV."]}, "run_times": {"this_property": ["Our DFT code, r²SCAN single point with density of states (7 atoms, 11×11×11 k-mesh, 21×21×21 k-mesh for the density of states): 2.5 min on 16 vCPUs (Intel Xeon)."]}}